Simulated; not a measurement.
{"formula": "DyAs", "space_group": "Fm-3m", "property": "the band gap in LAK, TASK, mTASK or HLE17, semilocal stand-ins for a hybrid", "method": {"name": "a meta-GGA made for gaps, starting from the crystal as relaxed in r²SCAN", "program": "VASP 6.6.1", "settings": {"functional": "LAK"}, "run_in": "LAK", "in_general": "Each meta-GGA is self-consistent on the ground state's structure and magnetic order, without spin–orbit coupling. In our tests against measured gaps, mean errors for s–p semiconductors and wide-gap insulators were: TASK +0.1 and −0.5 eV, mTASK +0.4 and +0.5, LAK −0.2 and −2.4, HLE17 −0.3 and −1.7, and r²SCAN −0.6 and −2.5. All were low for oxides with empty d shells, and TASK averaged −0.7 in oxides and fluorides. VASP gives the levels, and our own scripts find the band edges. Any check in GPAW calls Libxc through a wrapper of our own for LAK and HLE17, and makes some of its PAW files afresh.", "caveats": ["Our PAW files hold the 4f electrons of Dy in the core, as those of a trivalent ion, so its 4f moments and levels are left out unless a method treats that shell by name."]}, "values": {"band_gap_in_LAK_in_eV": 0, "excess_of_the_least_direct_gap_over_the_band_gap_in_LAK_in_eV": null}, "structure": {"cell": {"a": 5.802}, "sites": [["Dy", "4a", 0, 0, 0], ["As", "4b", 0.5, 0.5, 0.5]], "relaxed_in": "r²SCAN", "starting_structure": "a measured one from the Crystallography Open Database"}, "notes_on_the_results": {"notes": ["Band gap in LAK, by VASP, on the structure that r²SCAN gave: none, as the valence and conduction bands overlap, by at least 0.56 eV. The valence bands' top is at Γ, and the conduction bands' bottom at X.", "Band gap in r²SCAN itself, by our DFT code in the ground state: none, so it is a metal."]}, "run_times": {"this_calculation": ["VASP, LAK ground state and band-edge search (2 atoms, 432 k-points): 58 s on 16 vCPUs (Intel Xeon)."]}}